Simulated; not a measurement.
{"formula": "SnP2O6F2", "space_group": "P-3", "property": "Raman spectrum", "method": {"name": "harmonic modes at Γ, from force constants by displacements in r²SCAN+rVV10, and Born charges and Raman tensors by perturbation theory in r²SCAN, with Placzek's formula for a powder's areas at 532 nm and 300 K, off resonance", "program": "The DFT code, with our own scripts for the modes, their symmetries and their areas", "known_error": "In our tests on 40 insulators, half of 110 measured Raman lines were met within 1.4%, and nine in ten within 7%; the line of largest area was the one that is measured strongest in 8 of 10 crystals (whose spectra we took from memory), and no efficiency was set against a measured one."}, "notes": ["Strongest means of largest area. Widths aren't calculated, and a narrow line may stand taller.", "Only a few kinds of bond are examined in naming a mode's motion, so it may also stretch others.", "The values leave out spin–orbit coupling.", "The remaining notes are on the crystal's structure and ground state.", "The gap in r²SCAN+rVV10 is typically 20 to 30% too narrow, by our tests."], "caution": "The crystal's structure or ground state is in some doubt; see the notes after the results.", "values": {"lines_allowed_by_symmetry": 10, "strongest_line_cm-1": 345, "strongest_line_percent_of_area": 63, "strongest_line_efficiency_1e-9_per_cm_per_sr": 130, "total_efficiency_1e-9_per_cm_per_sr": 200, "lines": [{"frequency_cm-1": 118, "symmetry": "Eg", "area_percent_of_strongest": "<1", "kinetic_energy_and_motion": "O 65%, F 23%; turns PO₃F groups"}, {"frequency_cm-1": 195, "symmetry": "Ag", "area_percent_of_strongest": 11, "kinetic_energy_and_motion": "O 61%, P 24%, F 15%; shifts PO₃F groups"}, {"frequency_cm-1": 208, "symmetry": "Eg", "area_percent_of_strongest": 5, "kinetic_energy_and_motion": "F 55%, O 32%"}, {"frequency_cm-1": 345, "symmetry": "Ag", "area_percent_of_strongest": 100, "kinetic_energy_and_motion": "O 72%, P 16%; turns PO₃F groups"}, {"frequency_cm-1": 411, "symmetry": "Eg", "area_percent_of_strongest": 2, "kinetic_energy_and_motion": "O 78%, F 15%; bends PO₃F groups"}, {"frequency_cm-1": 510, "symmetry": "Ag", "area_percent_of_strongest": 8, "kinetic_energy_and_motion": "O 72%, F 16%; bends PO₃F groups"}, {"frequency_cm-1": 598, "symmetry": "Eg", "area_percent_of_strongest": 2, "kinetic_energy_and_motion": "O 66%, P 27%; bends PO₃F groups"}, {"frequency_cm-1": 925, "symmetry": "Ag", "area_percent_of_strongest": 12, "kinetic_energy_and_motion": "F 53%, P 30%, O 17%; stretches P–F"}, {"frequency_cm-1": 1090, "symmetry": "Eg", "area_percent_of_strongest": 14, "kinetic_energy_and_motion": "O 60%, P 40%; stretches P–O antisymmetrically"}, {"frequency_cm-1": 1114, "symmetry": "Ag", "area_percent_of_strongest": 4, "kinetic_energy_and_motion": "O 78%, P 19%; stretches P–O symmetrically"}], "optical_modes_by_where_symmetry_allows_them": {"Raman": "5Ag + 5Eg", "infrared": "5Au + 5Eu"}, "mean_electronic_permittivity": 2.44}, "structure": {"cell": {"a": 5.005, "c": 6.66}, "sites": [["Sn", "1a", 0, 0, 0], ["P", "2d", "1/3", "2/3", 0.2386], ["O", "6g", 0.0645, 0.356, 0.1785], ["F", "2d", "1/3", "2/3", 0.4699]], "relaxed_in": "r²SCAN+rVV10", "starting_structure": "a calculated one from the Open Quantum Materials Database"}, "ground_state": {"method": "r²SCAN+rVV10", "program": "dft", "energy_above_hull_meV_per_atom": 0, "magnetic_order": "none"}, "notes_on_the_results": {"notes": ["In the vibration at 345 cm⁻¹, with the largest move of an atom taken as 0.1 Å, the first-order changes of length include +0.02 Å for P–O (1.52 Å long) and +0.06 Å for Sn–O (2.03 Å long).", "A separate calculation of its harmonic spectrum, by frozen waves, found no imaginary mode at its own wavevectors.", "The remaining notes are on the crystal's structure and ground state.", "The crystal's relaxation moved far from the starting structure."]}, "run_times": {"this_property": ["r²SCAN+rVV10 finite-difference Γ-point phonons with their ground state (11 atoms, 81 k-points): 26 s on 16 vCPUs (AMD EPYC).", "r²SCAN DFPT permittivity and Born charges with their ground state (11 atoms, 81 k-points, further k-points of its own for the field's response): 7 s on 16 vCPUs (AMD EPYC).", "r²SCAN DFPT Raman tensors and χ⁽²⁾ with their ground state (11 atoms, 3×3×3 k-mesh, 48-point k-mesh for the density and further k-points of its own for the field's response): 38 s on 16 vCPUs (Intel Xeon).", "Together these used 19 vCPU-minutes."]}}